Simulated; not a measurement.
{"formula": "KMnSnCl5", "space_group": "C2/c", "property": "effective masses", "method": {"name": "r²SCAN+U+rVV10 without spin–orbit coupling or phonons, as the bare bands' conductivity masses, averaged over each edge's carriers at 300 K", "program": "The DFT code and BoltzTraP2 26.3.1"}, "notes": ["A carrier's mass is the harmonic mean over directions.", "The distance to the next band is the least at one k-point, among the states within 0.1 eV of the edge.", "Spin–orbit coupling on its heavy atoms can change the masses markedly.", "The moments are held in their order, which a real crystal may have lost at 300 K. Another order, even of nearly the same energy, can halve or double a heavy mass.", "These masses can depend strongly on the U, and with the same U two codes differed by a quarter in one of our tests. Real carriers in such a crystal may hop as small polarons, which are left out.", "Coordinates of k are in the reciprocal axes of the conventional cell.", "The remaining notes are on the crystal's structure and ground state.", "In our tests on five chlorides and bromides, the gap in r²SCAN with a U was up to 1.5 eV too narrow.", "r²SCAN+U+rVV10 can choose the wrong magnetic order, or give one to a crystal that really has none."], "caution": "Some of these results are doubtful; see the notes after them.", "values": {"electron_mass_mₑ": 3.1, "electron_masses_by_direction_mₑ": {"at 16° from the normal to the ab plane": 2.2, "at 16° from a": 3.4, "along b": 4.3}, "electron_density_of_states_mass_mₑ": 3.0, "effective_density_of_conduction_states_at_300_K_per_cm3": 1.3e+20, "conduction_bottom_at": "Γ", "distance_to_the_next_conduction_band_of_its_spin_eV": 0.12, "hole_mass_mₑ": 1.7, "hole_masses_by_direction_mₑ": {"at 3° from c": 0.7, "along b": 4.5, "at 3° from the normal to the bc plane": 9.4}, "hole_density_of_states_mass_mₑ": 2.4, "effective_density_of_valence_states_at_300_K_per_cm3": 9.4e+19, "valence_top_at": "zone-boundary point k = (0, 1, 0)", "distance_to_the_next_valence_band_of_its_spin_eV": 0.42}, "structure": {"cell": {"a": 8.874, "b": 12.182, "c": 9.656, "beta": 112.6}, "sites": [["K", "4e", 0, 0.3548, 0.25], ["Mn", "4e", 0, 0.6828, 0.25], ["Sn", "4a", 0, 0, 0], ["Cl", "4e", 0, 0.1042, 0.25], ["Cl", "8f", 0.1335, 0.2073, 0.6305], ["Cl", "8f", 0.1695, 0.4338, 0.947]], "relaxed_in": "r²SCAN+U+rVV10 (U = 1.7 eV on Mn)", "starting_structure": "a calculated one from the Alexandria database"}, "ground_state": {"method": "r²SCAN+U+rVV10", "program": "dft", "energy_above_hull_meV_per_atom": 83, "magnetic_order": "antiferromagnetic"}, "notes_on_the_results": {"on_the_method": {"known_error": "We have no test on magnets or on bands as narrow as its electrons', whose masses depend strongly on the functional and the U, and whose real carriers often hop as small polarons."}}, "run_times": {"this_property": ["r²SCAN+U+rVV10 single point with band energies, 5 runs (16 atoms, 84 k-points, spin-polarised): from 29 s (bands at 39 k-points) to 5.5 min (bands at 320 k-points) on 16 vCPUs, summing to 13 min.", "BoltzTraP2, band interpolation and Boltzmann transport (16 atoms, 12 bands, 527 irreducible k-points): 5 s on 4 vCPUs (Intel Xeon).", "Together these used 3.3 vCPU-hours."]}}